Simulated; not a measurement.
{"formula": "Y2CoSi", "space_group": "P2_1/m", "property": "relaxed structure and formation energy", "method": {"name": "r²SCAN", "program": "dft", "known_error": "On magnetic metals in our tests, it missed measured formation enthalpies by 0.08 eV per atom and volumes by 2% on average. Its competing phases and elements may have used any of our builds. Put on one zero, their energies agreed within 0.13 meV per atom in nine of ten, but about one magnetic run in fifty ended in another state."}, "notes": ["A learned potential took the relaxation's first steps, and DFT finished it. No distortion of lower symmetry was looked for, except any that an order of spins or orbitals brings, so the crystal may be unstable against one.", "The hull is built from a list of measured and predicted phases of these elements, in the same method. Most of those were relaxed by a learned potential and then loosely by DFT, which in a few left the potential's cell as it was.", "In our tests the cohesive energies of 22 transition metals missed by 0.4 eV per atom on average, and a compound carries its elements' errors in proportion.", "The states at the Fermi level are averaged over about 0.1 eV.", "A label such as Y1 counts that element's sites, in the structure's order.", "The formation energy is relative to hcp Y (ferromagnetic in r²SCAN, unlike the real metal; the moments lower that metal by about 40 meV per Y atom), ferromagnetic fcc Co (lower in r²SCAN than its usual form) and diamond Si.", "r²SCAN puts the magnetic metals Cr, Fe and Co too low in energy beside many of their compounds, so one that has been made can seem unstable, most of all where that element is among its competing phases. In our tests, the formation energies of CoSb, Co₂P, Zr₂Co, HfCo₂, FeGe, FeSi and Cr₃Si lay about 0.1 to 0.2 eV per atom above measured ones, but those of Pt's alloys with Cr or Fe (CrPt₃, FePt, FePt₃ and Fe₃Pt) lay about as far below.", "r²SCAN can give a metal moments that are too large, or that the real one lacks, and can choose the wrong order."], "structure": {"cell": {"a": 5.794, "b": 4.078, "c": 7.94, "beta": 113.23}, "sites": [["Y", "2e", 0.2014, 0.25, 0.4192], ["Y", "2e", 0.718, 0.25, 0.9374], ["Co", "2e", 0.1538, 0.25, 0.7776], ["Si", "2e", 0.6451, 0.25, 0.2891]], "relaxed_in": "r²SCAN", "before_relaxation": {"source": "a calculated one from the Alexandria database", "space_group": "P2_1/m", "cell": {"a": 5.64, "b": 4.056, "c": 7.931, "beta": 110.32}, "sites": [["Y", "2e", 0.1954, 0.25, 0.414], ["Y", "2e", 0.7212, 0.25, 0.9409], ["Co", "2e", 0.1788, 0.25, 0.7745], ["Si", "2e", 0.6447, 0.25, 0.2887]]}}, "values": {"formation_energy_eV_per_atom": -0.481, "energy_above_hull_meV_per_atom": 88, "cohesive_energy_eV_per_atom": 4.89, "band_gap_eV": 0.0, "states_at_fermi_level_per_eV_per_atom": 0.49, "unenhanced_sommerfeld_coefficient_mJ_per_K2_per_mol_of_atoms": 1.17, "density_g_per_cm3": 5.1, "volume_Å3_per_atom": 21.55, "magnetic_order": "antiferromagnetic", "kind_of_order_is_decided_in_this_method": true, "net_moment_μB_per_formula_unit": 0.0, "dimensions_of_bonding": 3, "is_polar": false, "nearest_neighbours_Å": {"Co–Si": 2.51, "Y–Co": 2.88}, "neighbours": {"Y1": "3 Co (2 at 2.88 and 1 at 2.97 Å), 4 Si (2 at 2.95, 1 at 2.97 and 1 at 3.13 Å) and 7 Y at 3.67 to 3.78 Å", "Y2": "4 Co (2 at 2.92, 1 at 3.00 and 1 at 3.24 Å), 3 Si (2 at 2.97 and 1 at 2.98 Å) and 7 Y at 3.64 to 3.75 Å", "Co": "2 Si at 2.51 Å (109° apart) and 7 Y at 2.88 to 3.24 Å", "Si": "2 Co at 2.51 Å (109° apart) and 7 Y at 2.95 to 3.13 Å"}, "lowest_mixture_of_other_formulas": [{"formula": "Y5Si3", "space_group": "P6_3/mcm", "share_of_atoms": 0.64, "formation_energy_eV_per_atom": -0.784, "structure_is_from": "the Materials Project"}, {"formula": "Y3Co8", "space_group": "Im-3m", "share_of_atoms": 0.33, "formation_energy_eV_per_atom": -0.14, "structure_is_by_analogy": true}, {"formula": "YCoSi", "space_group": "P4/nmm", "share_of_atoms": 0.03, "formation_energy_eV_per_atom": -0.702, "structure_is_by_analogy": true}], "energy_above_that_mixture_meV_per_atom": 88}, "notes_on_the_results": {"notes": ["Another structure of this formula, one from OQMD in space group Amm2, lies 16 meV per atom below the crystal. That structure has a formation energy of −0.496 eV per atom and 21.7 Å³ per atom, and is listed with 4 atoms in its primitive cell. On its own mesh of k-points, that structure's gap is zero in r²SCAN."]}, "run_times": {"relaxation_and_ground_state": ["The learned potential PET-OMat, first guess at the structure, which DFT may not use (8 atoms): 10 s on 4 vCPUs (Intel Xeon).", "r²SCAN single point, 6 runs (8 atoms): from 14 s (60 k-points, spin-polarised) to 41 s (210 k-points, spin-polarised, light settings) on 4 vCPUs, summing to 2.8 min.", "r²SCAN single point, 12 runs (spin-polarised): from 11 s (8 atoms, 216 k-points, light settings) to 52 s (16 atoms, 108 k-points, light settings) on 16 vCPUs, summing to 4.5 min.", "r²SCAN relaxation, 2 runs (8 atoms, 240 k-points, spin-polarised): 55 s (8 steps) and 59 s (5 steps) on 16 vCPUs (Intel Xeon).", "r²SCAN single point with band energies (8 atoms, 528 k-points, bands at 366 k-points, spin-polarised): 39 s on 16 vCPUs (AMD EPYC).", "Together these used 2.1 vCPU-hours."]}}